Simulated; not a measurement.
{"formula": "Ba2SnTe3", "space_group": "C2/c", "property": "Seebeck coefficient against doping and temperature", "of": {"carriers": "electrons"}, "method": {"name": "Boltzmann equation at a constant relaxation time, on r²SCAN's bands with spin–orbit coupling and without rVV10", "program": "The DFT code and BoltzTraP2 26.3.1", "known_error": "In our only tests with gaps over 1 eV in r²SCAN, on three oxides and TiCoSb, whose gaps reach 2.2 eV, it fell short of all 14 measured coefficients, typically by a third."}, "notes": ["BoltzTraP2 interpolated the bands from 716 k-points that symmetry leaves distinct, and misses further points near the edges by about 1 meV.", "Each mass is that of one parabolic band with as many electrons and the same conductivity or Seebeck coefficient.", "While one sign of carrier conducts, the coefficient depends on how the relaxation time changes with energy, and not on its length. The second set of values has scattering in proportion to the density of states, which in doped crystals missed measurements by more, nearly always falling short, and sometimes had the wrong sign.", "The highest power factor is sought among the dopings of 10¹⁷ to 10²¹ per cm³ that give the coefficient the carriers' own sign, and leave the Fermi level within 0.5 eV of the gap.", "Doping only moves the Fermi level in the static crystal's bands, which is crude at 10²¹ per cm³. Phonon drag and polarons are left out, and whether the crystal can be so doped or so heated isn't calculated.", "The remaining notes are on the crystal's structure and ground state.", "The gap in r²SCAN+rVV10 is typically 20 to 30% too narrow, by our tests."], "caution": "Some of these results are doubtful; see the notes after them.", "structure": {"cell": {"a": 15.257, "b": 6.917, "c": 9.625, "beta": 108.39}, "sites": [["Ba", "8f", 0.1691, 0.0009, 0.0845], ["Sn", "4e", 0, 0.474, 0.25], ["Te", "4e", 0, 0.0443, 0.25], ["Te", "8f", 0.155, 0.4994, 0.5776]], "relaxed_in": "r²SCAN+rVV10", "starting_structure": "a calculated one from the Alexandria database"}, "values": {"net_doping_per_cm3": [1e+18, 1e+19, 1e+20, 1e+21], "seebeck_coefficient_microvolt_per_K": {"300 K": [-536, -339, -154, -47], "600 K": [-628, -430, -238, -86], "900 K": [-683, -485, -290, -118]}, "seebeck_coefficient_with_scattering_by_density_of_states_microvolt_per_K": {"300 K": [-491, -295, -113, -10], "600 K": [-571, -373, -180, -38], "900 K": [-622, -424, -229, -68]}, "seebeck_coefficient_by_axis_microvolt_per_K": {"best conducting": {"300 K": [-532, -335, -148, -43], "600 K": [-619, -421, -228, -78], "900 K": [-671, -473, -278, -106]}, "second": {"300 K": [-556, -360, -179, -67], "600 K": [-669, -471, -280, -126], "900 K": [-735, -537, -342, -166]}, "third": {"300 K": [-646, -452, -263, -54], "600 K": [-714, -516, -312, -95], "900 K": [-735, -536, -335, -129]}}, "conductivity_over_relaxation_time_1e18_per_ohm_m_s": {"300 K": [0.089, 0.89, 8.6, 64], "600 K": [0.079, 0.78, 7.6, 59], "900 K": [0.068, 0.68, 6.6, 55]}, "conductivity_over_relaxation_time_by_axis_1e18_per_ohm_m_s": {"best conducting": {"300 K": [0.24, 2.4, 23, 150], "600 K": [0.2, 2.0, 19, 140], "900 K": [0.17, 1.7, 16, 120]}, "second": {"300 K": [0.02, 0.2, 2.1, 26], "600 K": [0.022, 0.23, 2.3, 26], "900 K": [0.024, 0.24, 2.5, 27]}, "third": {"300 K": [0.0049, 0.05, 0.69, 18], "600 K": [0.01, 0.1, 1.1, 15], "900 K": [0.012, 0.12, 1.3, 13]}}, "undoped_seebeck_coefficient_microvolt_per_K": {"900 K": -934}, "undoped_seebeck_coefficient_with_scattering_by_density_of_states_microvolt_per_K": {"900 K": -1062}, "undoped_seebeck_coefficient_by_axis_microvolt_per_K": {"best conducting": {"900 K": -1022}, "second": {"900 K": -752}, "third": {"900 K": -369}}, "undoped_conductivity_over_relaxation_time_1e18_per_ohm_m_s": {"900 K": 0.00025}, "undoped_conductivity_over_relaxation_time_by_axis_1e18_per_ohm_m_s": {"best conducting": {"900 K": 0.00059}, "second": {"900 K": 9.8e-05}, "third": {"900 K": 6.1e-05}}, "undoped_carriers_of_each_sign_per_cm3": {"900 K": 3300000000000000.0}, "fermi_level_above_the_conduction_band_bottom_eV": {"300 K": [-0.1, -0.04, 0.04, 0.22], "600 K": [-0.25, -0.13, 0.0, 0.2], "900 K": [-0.43, -0.25, -0.07, 0.18]}, "conductivity_mass_in_electron_masses": {"300 K": [0.32, 0.32, 0.33, 0.44], "600 K": [0.36, 0.36, 0.37, 0.47], "900 K": [0.41, 0.41, 0.42, 0.52]}, "seebeck_mass_in_electron_masses": {"300 K": [1.4, 1.4, 1.4, 1.6], "600 K": [1.4, 1.4, 1.4, 1.5], "900 K": [1.4, 1.4, 1.5, 1.5]}, "highest_power_factor_over_relaxation_time_1e10_W_per_m_K2_s": {"300 K": 20, "600 K": 53, "900 K": 82}, "doping_at_that_power_factor_per_cm3": {"300 K": 1e+20, "600 K": 4e+20, "900 K": 5e+20}, "seebeck_coefficient_at_that_power_factor_microvolt_per_K": {"300 K": -148, "600 K": -146, "900 K": -162}, "gap_of_these_bands_eV": 1.88}, "ground_state": {"method": "r²SCAN+rVV10", "program": "dft", "energy_above_hull_meV_per_atom": 51, "magnetic_order": "none"}, "notes_on_the_results": {"notes": ["The bands have a gap of 1.88 eV, against a gap of 1.96 eV without spin–orbit coupling.", "Within 0.3 eV of their bottom, the conduction bands have minima at the zone-boundary point k = (0.5, 0.5, 0) (2 valleys), at the zone-boundary point k = (1, 0, 0) (one valley, 0.04 eV higher), at Γ (one valley, 0.08 eV higher), at the zone-boundary point k = (1, 0, 0) (one valley, 0.13 eV higher) and further off at other points. Here k is in the reciprocal axes of the conventional cell. Valleys with a barrier of under 15 meV between them count as one.", "The undoped values hang on the gap, and the coefficient above all on the assumption that electrons and holes have the same relaxation time. At 900 K they hold only for a perfect crystal, since a real one's defects can outnumber so few carriers. At 900 K the coefficient can be tens of μV/K off, since the sums count no state over 18 kT from the Fermi level. At 300 and 600 K the gap is too wide for the sums to give them.", "The values without an axis are for grains of all orientations side by side. In so low a symmetry the axes are the conductivity's principal ones, which are found anew at each doping and temperature. It can conduct under 5% as well along the third as it does at best, so the coefficient there is of little use."]}, "run_times": {"this_property": ["r²SCAN single point (12 atoms, 30 k-points): 15 s on 4 vCPUs (AMD EPYC).", "r²SCAN single point (12 atoms, 100 k-points): 11 s on 16 vCPUs (AMD EPYC).", "r²SCAN single point with band energies, 2 runs (12 atoms, 30 k-points): 15 s (bands at 67 k-points) and 25 s (bands at 56 k-points) on 16 vCPUs.", "r²SCAN single point with band energies (12 atoms, 30 k-points, bands at 17 k-points): 22 s on 4 vCPUs (AMD EPYC).", "r²SCAN+SOC single point with band energies, 6 runs (12 atoms, 30 k-points): from 23 s (bands at 31 k-points) to 4.0 min (bands at 194 k-points) on 16 vCPUs, summing to 14 min.", "BoltzTraP2, band interpolation and Boltzmann transport (12 atoms, 16 bands, 716 irreducible k-points): 18 s on 4 vCPUs (AMD EPYC).", "BoltzTraP2, band interpolation and search for valleys (12 atoms, 16 bands, 716 irreducible k-points): 14 s on 4 vCPUs (AMD EPYC).", "Together these used 4.1 vCPU-hours."]}}